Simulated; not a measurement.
{"material": "amorphous Ga₂₃Ge₁₀Se₅₄S₁₃", "nominal_atomic_percent": {"Ga": 23.0, "Ge": 10.0, "S": 13.0, "Se": 54.0}, "how_its_cells_were_made": "A learned potential (a NEP) cooled 6 melts of about 100 atoms (starting temperature 1200 K) at 0.7 K/ps, under 0.3 GPa, and another, PET-MAD, annealed them. VASP, in r²SCAN+rVV10 without spin, then relaxed each glass's atoms and volume at 0 K. The melts were cooled under a load, which was chosen to bring six trial glasses near their measured densities. So fast a quench leaves more disorder than a real glass has, and the composition may really crystallise or unmix.", "cell": "Number 4 of 6. One cell's values scatter about the glass's.", "atoms_in_the_cell": {"Ga": 24, "Ge": 10, "S": 13, "Se": 55}, "structure": {"method": "A learned potential's quench, last relaxed in r²SCAN+rVV10 by our DFT code.", "cubic_cell_side_angstrom": 14.085, "positions_angstrom": {"Ga": [[1.03, 0.55, 6.87], [9.5, 12.92, 6.77], [5.79, 2.3, 10.87], [12.51, 13.94, 8.66], [4.23, 9.66, 13.81], [1.34, 9.13, 5.24], [10.39, 5.02, 5.51], [4.68, 3.35, 4.64], [4.08, 2.04, 8.07], [11.75, 8.1, 0.21], [0.46, 9.93, 12.84], [6.37, 5.05, 1.61], [3.87, 12.83, 11.43], [4.03, 0.37, 3.59], [0.6, 3.03, 0.0], [12.96, 5.15, 2.04], [7.1, 5.94, 5.01], [12.33, 11.11, 5.92], [7.69, 13.53, 12.52], [6.74, 1.13, 2.38], [13.02, 6.58, 11.81], [5.73, 11.38, 2.76], [3.6, 2.88, 1.04], [8.49, 6.53, 8.7]], "Ge": [[1.9, 1.61, 11.6], [6.53, 13.1, 8.86], [1.4, 7.92, 9.97], [8.77, 12.58, 1.73], [13.27, 3.09, 6.87], [3.6, 8.43, 7.16], [9.42, 6.84, 2.53], [0.94, 8.28, 2.01], [10.05, 13.76, 10.53], [12.42, 6.35, 8.4]], "S": [[5.33, 6.41, 0.09], [0.05, 11.87, 14.02], [1.88, 13.73, 10.68], [5.95, 1.38, 4.55], [7.9, 11.64, 3.5], [2.01, 9.8, 3.16], [12.94, 8.98, 1.88], [7.93, 11.8, 13.93], [11.11, 3.22, 6.67], [5.28, 5.36, 3.65], [11.37, 6.11, 3.6], [1.07, 6.2, 11.31], [13.93, 1.71, 8.62]], "Se": [[2.82, 2.46, 3.26], [2.62, 7.1, 5.5], [13.98, 2.79, 11.83], [1.95, 8.3, 13.93], [4.48, 11.42, 4.85], [10.41, 10.83, 7.21], [2.3, 1.17, 13.98], [3.46, 3.04, 10.36], [8.45, 8.46, 10.12], [2.42, 4.87, 0.33], [13.19, 2.81, 1.81], [8.13, 7.89, 4.17], [5.47, 0.44, 12.38], [10.2, 0.69, 8.37], [5.59, 9.31, 1.6], [0.05, 5.25, 7.16], [8.3, 3.97, 5.3], [13.58, 8.42, 8.59], [8.71, 4.89, 1.46], [12.18, 12.87, 10.77], [13.86, 12.53, 7.28], [8.24, 4.23, 9.29], [0.93, 6.05, 2.88], [5.06, 8.92, 11.6], [13.04, 8.99, 5.26], [11.54, 5.41, 10.35], [10.55, 0.16, 4.99], [3.22, 11.79, 13.47], [12.02, 12.8, 4.0], [7.11, 7.81, 11.95], [5.16, 13.51, 1.64], [12.39, 8.95, 12.12], [0.22, 1.93, 5.13], [11.99, 12.29, 14.06], [8.2, 12.19, 10.44], [9.01, 0.84, 1.79], [2.23, 10.33, 7.17], [4.07, 4.01, 6.81], [2.6, 12.71, 4.26], [3.45, 7.11, 9.13], [9.54, 8.59, 0.92], [4.8, 11.69, 9.55], [5.92, 8.97, 6.89], [7.13, 12.63, 6.67], [7.07, 4.25, 11.38], [10.98, 11.41, 2.0], [12.01, 5.73, 13.94], [6.4, 6.67, 7.26], [3.28, 0.03, 7.26], [1.75, 10.1, 10.82], [6.5, 1.43, 8.71], [10.42, 6.96, 7.1], [9.37, 1.11, 12.24], [4.32, 5.09, 12.74], [5.98, 2.81, 0.74]]}}, "density": {"method": "The volume that VASP's r²SCAN+rVV10 gave after the learned potential's quench.", "known_error": "It was about 4% under the measured density in 32 chalcogenide glasses and films.", "g_per_cm3": 4.25}, "thermal_conductivity": {"method": "Calculated by the harmonic theory of Allen and Feldman, in r²SCAN+rVV10 without spin, by our plane-wave PAW DFT code. That relaxed the cell's atoms again at its volume, to 0.003 eV/Å, and found its force constants by perturbation theory, at 420 eV and Γ. They were interpolated to 4×4×4 wavevectors. The long-ranged forces of the Born charges are left out in this cell, where the filled and empty levels at that k-point, which may be a defect's, lie within 0.5 eV, and the levels there are smeared by 0.05 eV. A mode's diffusivity sums its couplings to the others by the heat flux, and we gave that sum's delta function a Gaussian's standard deviation of 0.46 meV, which is four spacings of the lower half of the modes. The modes have Bose–Einstein statistics, and the structure is frozen at every temperature. Anharmonicity, the long free paths of sound waves, any electrons' heat and a film's interfaces are left out.", "known_error": "It usually reads low, and it failed its check on changes. For about 35 chalcogenide glasses and films at room temperature, it gave a median of about 0.75 of the measured value, and 0.6 to 1.15 for eight in ten. Most bulk selenides read about 0.7, as did Ge₂Sb₂Te₅, the best-measured film, while one laboratory's films and two Te-rich glasses mostly read high. It followed the changes among bulk Ge–Ga–Se glasses, but among like tellurides it did worse than assuming none. Other temperatures are unchecked, and many such glasses soften or crystallise below 600 K.", "at_300_k_w_per_m_k": 0.181, "along_x_y_and_z_at_300_k_w_per_m_k": [0.194, 0.136, 0.215], "by_temperature_w_per_m_k": {"100 K": 0.16, "150 K": 0.172, "200 K": 0.177, "250 K": 0.18, "300 K": 0.181, "400 K": 0.183, "500 K": 0.184, "600 K": 0.184}}, "run_times": ["r²SCAN+rVV10 relaxation, perturbation theory and Allen–Feldman sums in our DFT code (102 atoms): 3,144 s on 16 vCPUs (AMD EPYC)."]}